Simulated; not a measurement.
{"formula": "Ra2Cd(PO4)(P2O7)", "space_group": "Imm2", "property": "relaxed structure and formation energy", "method": {"name": "r²SCAN", "program": "dft", "known_error": "On oxides and halides in our tests, it missed measured formation enthalpies by 0.07 eV per atom and volumes by 1% on average."}, "notes": ["A learned potential took the relaxation's first steps, and DFT finished it. No distortion of lower symmetry was looked for, except any that an order of spins or orbitals brings, so the crystal may be unstable against one.", "The values with spin–orbit coupling rest on a further run, with no atom moved and the spins started along c. All the others leave it out.", "The hull is built from a list of measured and predicted phases of these elements, in the same method. Most of those were relaxed by a learned potential and then loosely by DFT, which in a few left the potential's cell as it was.", "A label such as P1 counts that element's sites, in the structure's order.", "The formation energy is relative to bcc Ra, hcp Cd, black P (measured enthalpies usually start from red P or else from white P, which lies higher) and O₂ molecules.", "Our list of phases has no other structure of this formula, so none was compared.", "Nearly all the compounds of Ra from which the hull is built are copies of like elements' compounds, so a missing competing phase is likelier than usual.", "Radium has no stable isotope, so this crystal is radioactive.", "Where the moments lie on non-metals, the gap in r²SCAN can be far narrower than a hybrid functional's.", "r²SCAN can choose the wrong magnetic order, or give one to a crystal that really has none."], "caution": "Some of these results are doubtful; see the notes after them.", "structure": {"cell": {"a": 5.659, "b": 12.032, "c": 7.409}, "sites": [["Ra", "4d", 0, 0.3018, 0], ["Cd", "2a", 0, 0, 0.2283], ["P", "2a", 0, 0, 0.6351], ["P", "4d", 0, 0.38, 0.5326], ["O", "2b", 0, 0.5, 0.4339], ["O", "4c", 0.2175, 0, 0.5115], ["O", "4d", 0, 0.0994, 0.766], ["O", "4d", 0, 0.2923, 0.3878], ["O", "8e", 0.2212, 0.3737, 0.6515]], "relaxed_in": "r²SCAN", "before_relaxation": {"source": "a guess, made by putting other elements into another crystal's structure, with its cell estimated from like compounds, by learned potentials and a fit to DFT's volumes", "space_group": "Imm2", "cell": {"a": 5.584, "b": 11.726, "c": 7.247}, "sites": [["Ra", "4d", 0, 0.304, 0], ["Cd", "2a", 0, 0, 0.242], ["P", "2a", 0, 0, 0.6577], ["P", "4d", 0, 0.3775, 0.5273], ["O", "2b", 0, 0.5, 0.4234], ["O", "4c", 0.222, 0, 0.5204], ["O", "4d", 0, 0.1111, 0.7682], ["O", "4d", 0, 0.2859, 0.381], ["O", "8e", 0.2227, 0.3706, 0.6502]]}}, "values": {"formation_energy_eV_per_atom": -2.57, "energy_above_hull_meV_per_atom": 49, "cohesive_energy_eV_per_atom": 5.24, "band_gap_eV": 0.5, "gap_is_direct": false, "least_direct_gap_eV": 0.53, "density_g_per_cm3": 5.49, "volume_Å3_per_atom": 14.84, "magnetic_order": "ferromagnetic", "kind_of_order_is_decided_in_this_method": false, "net_moment_μB_per_formula_unit": 1.0, "formation_energy_with_spin_orbit_eV_per_atom": -2.568, "band_gap_with_spin_orbit_eV": 0.51, "dimensions_of_bonding": 3, "is_polar": true, "nearest_neighbours_Å": {"P–O": 1.5, "Cd–O": 2.26, "Ra–O": 2.87}, "neighbours": {"Ra": "10 O at 2.87 to 3.16 Å [2 more O at 3.65 Å]", "Cd": "6 O (4 at 2.26 and 2 at 2.43 Å) [CdO₆ trigonal prism]", "P1 and P2": "4 O at 1.50 to 1.62 Å", "O1": "2 P at 1.62 Å (126° apart)", "O2 and O5": "1 P at 1.53 Å, 1 Cd at 2.26 to 2.43 Å (P–O–Cd 96 to 133°) and 2 Ra at 2.87 to 3.00 Å", "O3": "1 P at 1.54 Å and 1 Ra at 2.99 Å", "O4": "1 P at 1.50 Å and 3 Ra (1 at 2.88 and 2 at 3.16 Å)"}, "lowest_mixture_of_other_formulas": [{"formula": "RaCdP2O7", "space_group": "P-1", "share_of_atoms": 0.647, "formation_energy_eV_per_atom": -2.564, "structure_is_by_analogy": true}, {"formula": "Ra2P2O7", "space_group": "Pnma", "share_of_atoms": 0.324, "formation_energy_eV_per_atom": -2.963, "structure_is_by_analogy": true}, {"formula": "O2", "space_group": "C2/m", "share_of_atoms": 0.029, "formation_energy_eV_per_atom": -0.028, "structure_is_from": "the Materials Project"}], "energy_above_that_mixture_meV_per_atom": 49}, "notes_on_the_results": {"notes": ["The lowest orders that were compared lie within 1 meV per magnetic atom of each other, so in this method the crystal would order only below about 10 K, if at all, unless other pairs of spins couple more strongly.", "Through its 10 O, Ra shares edges with 5 Ra, 3 Cd and 3 P, and corners with 2 Ra and 4 P. Through its 6 O, Cd shares edges with 6 Ra and 1 P, and corners with 4 P. Through its 4 O, P1 shares an edge with 1 Cd, and corners with 6 Ra. Through its 4 O, P2 shares edges with 3 Ra, and corners with 1 Ra, 2 Cd and 1 P (P–O–P 126°).", "The relaxed crystal is itself among the listed phases, one built by analogy with a form of Ba₂CdP₃O₁₁.", "The magnetic order is undecided, since the lowest states are too close to rank with confidence.", "The band gap is indirect, from the zone-boundary point k = (0, 0.5, 0.5) to the zone-boundary point k = (0.5, 0.5, 0). Both edges of the gap belong to the minority spin. The least direct gap within one spin lies at the zone-boundary point k = (0, 0.5, 0.5). Here k is in the reciprocal axes of the conventional cell."]}, "run_times": {"relaxation_and_ground_state": ["The learned potential PET-MAD, first guess at the structure, which DFT may not use (17 atoms): 16 s on 4 vCPUs (Intel Xeon).", "r²SCAN single point, 5 runs (17 atoms): from 26 s (75 k-points, light settings) to 57 s (96 k-points, spin-polarised, light settings) on 4 vCPUs (Intel Xeon), summing to 3.7 min.", "r²SCAN single point, 14 runs: from 19 s (17 atoms, 75 k-points, spin-polarised, light settings) to 91 s (34 atoms, 48 k-points, spin-polarised, light settings) on 16 vCPUs (Intel Xeon), summing to 11 min.", "r²SCAN relaxation, 3 runs (17 atoms): from 23 s (135 k-points, 2 steps) to 5.4 min (160 k-points, spin-polarised, 10 steps) on 16 vCPUs (Intel Xeon), summing to 7.6 min.", "r²SCAN single point with band energies, 2 runs (17 atoms, 240 k-points, spin-polarised): 45 s (bands at 41 k-points) and 1.8 min (bands at 100 k-points) on 16 vCPUs (Intel Xeon).", "r²SCAN single point with band energies (17 atoms, 48 k-points, bands at 13 k-points, spin-polarised): 79 s on 4 vCPUs (Intel Xeon).", "r²SCAN+SOC single point with band energies (17 atoms, 48 k-points, bands at 13 k-points): 92 s on 16 vCPUs (Intel Xeon).", "Together these used 6.4 vCPU-hours."]}}